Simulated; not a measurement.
{"formula": "CsI", "space_group": "Pm-3m", "property": "relaxed structure and ground state", "method": {"name": "PBE+D3", "program": "dft", "in_general": "The crystal is relaxed with density functional theory in a plane-wave PAW code, using PBE+D3, with spin. That is PBE, a GGA functional, with the D3(BJ) correction for dispersion forces. DFT starts from a learned potential's guess (PET-MAD or PET-OMat) where that lies near the starting structure, and from the starting structure too where the guess goes far. A few collinear magnetic orders are tried wherever a moment survives, and the relaxation keeps the starting symmetry unless such an order lowers it. All this is at 0 K, for perfectly ordered crystals, without zero-point energy, spin–orbit coupling or a Hubbard U.", "caveats": ["Spin–orbit coupling, which is left out, may narrow this gap. In our tests on 207 iodides, pooled over methods from PBE and r²SCAN to hybrids and G₀W₀, it took 0.2 eV off the gap in the median, and up to 0.5."]}, "values": {"volume_Å3_per_atom": 47.45, "density_g_per_cm3": 4.55, "formation_energy_eV_per_atom": -1.582, "band_gap_eV": 3.9, "least_direct_gap_eV": 3.99, "magnetic_order": "none"}, "structure": {"cell": {"a": 4.561}, "sites": [["Cs", "1a", 0, 0, 0], ["I", "1b", 0.5, 0.5, 0.5]], "relaxed_in": "PBE+D3", "starting_structure": "a measured one from the Crystallography Open Database", "before_relaxation": {"space_group": "Pm-3m", "cell": {"a": 4.567}, "sites": [["Cs", "1a", 0, 0, 0], ["I", "1b", 0.5, 0.5, 0.5]]}}, "measured": ["Measured at an unlisted temperature: a = 4.567 Å (Wyckoff, Crystal Structures, volume 1, 1963; COD 9008790). The relaxed volume is 0.4% smaller."], "notes_on_the_results": {"notes": ["Relaxed CsI: space group Pm-3m, 2 atoms in the primitive cell, 47.45 Å³ per atom, 4.55 g/cm³", "Neighbours: Cs has 8 I at 3.95 Å [CsI₈ cube]. I has 8 Cs at 3.95 Å.", "Formation energy: −1.582 eV per atom, from bcc Cs (space group Im-3m) and solid I₂ (space group Cmce).", "Magnetism: no moments survive from a start with parallel spins.", "Band gap (PBE+D3): 3.90 eV, indirect, from M to Γ. The least direct gap is 3.99 eV, at Γ. Spin–orbit coupling, which is left out, may narrow this gap. In our tests on 207 iodides, pooled over methods from PBE and r²SCAN to hybrids and G₀W₀, it took 0.2 eV off the gap in the median, and up to 0.5."]}, "run_times": {"this_calculation": ["PBE+D3 single point (2 atoms, 5×5×5 k-mesh, spin-polarised): 6 s on 4 vCPUs (Intel Xeon).", "PBE+D3 relaxation, 2 runs (2 atoms): 4 s (500 k-points, 3 steps) and 10 s (5×5×5 k-mesh, 5 steps) on 4 vCPUs.", "PBE+D3 single point with band energies, 2 runs (2 atoms, 5×5×5 k-mesh): 1 s (bands at 51 k-points) and 1 s (bands at 20 k-points) on 4 vCPUs (AMD EPYC).", "s-dftd3, D3 dispersion energies at several volumes (2 atoms): 1 s on 4 vCPUs (AMD EPYC).", "Together these used 92 vCPU-seconds."]}}